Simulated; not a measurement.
{"formula": "Hf2CoNi", "space_group": "Fm-3m", "property": "relaxed structure and formation energy", "method": {"name": "r²SCAN", "program": "dft", "known_error": "On magnetic metals in our tests, it missed measured formation enthalpies by 0.08 eV per atom and volumes by 2% on average. Its competing phases and elements may have used any of our builds. Put on one zero, their energies agreed within 0.13 meV per atom in nine of ten, but about one magnetic run in fifty ended in another state."}, "notes": ["A learned potential took the relaxation's first steps, and DFT finished it. No distortion of lower symmetry was looked for, except any that an order of spins or orbitals brings, so the crystal may be unstable against one.", "The values with spin–orbit coupling rest on a further run, with no atom moved and the spins started along c. All the others leave it out.", "The hull is built from a list of measured and predicted phases of these elements, in the same method. Most of those were relaxed by a learned potential and then loosely by DFT, which in a few left the potential's cell as it was.", "In our tests the cohesive energies of 22 transition metals missed by 0.4 eV per atom on average, and a compound carries its elements' errors in proportion.", "The states at the Fermi level are averaged over about 0.1 eV.", "The formation energy is relative to hcp Hf, ferromagnetic fcc Co (lower in r²SCAN than its usual form) and ferromagnetic fcc Ni.", "r²SCAN puts the magnetic metals Cr, Fe and Co too low in energy beside many of their compounds, so one that has been made can seem unstable, most of all where that element is among its competing phases. In our tests, the formation energies of CoSb, Co₂P, Zr₂Co, HfCo₂, FeGe, FeSi and Cr₃Si lay about 0.1 to 0.2 eV per atom above measured ones, but those of Pt's alloys with Cr or Fe (CrPt₃, FePt, FePt₃ and Fe₃Pt) lay about as far below.", "r²SCAN can give a metal moments that are too large, or that the real one lacks, and can choose the wrong order."], "structure": {"cell": {"a": 6.328}, "sites": [["Hf", "8c", 0.25, 0.25, 0.25], ["Co", "4a", 0, 0, 0], ["Ni", "4b", 0.5, 0.5, 0.5]], "relaxed_in": "r²SCAN", "before_relaxation": {"source": "a calculated one from the Alexandria database", "space_group": "Fm-3m", "cell": {"a": 6.323}, "sites": [["Hf", "8c", 0.25, 0.25, 0.25], ["Co", "4a", 0, 0, 0], ["Ni", "4b", 0.5, 0.5, 0.5]]}}, "values": {"formation_energy_eV_per_atom": -0.373, "energy_above_hull_meV_per_atom": 83, "cohesive_energy_eV_per_atom": 5.9, "band_gap_eV": 0.0, "states_at_fermi_level_per_eV_per_atom": 0.7, "unenhanced_sommerfeld_coefficient_mJ_per_K2_per_mol_of_atoms": 1.65, "density_g_per_cm3": 12.44, "volume_Å3_per_atom": 15.84, "magnetic_order": "ferrimagnetic", "kind_of_order_is_decided_in_this_method": true, "net_moment_μB_per_formula_unit": 0.4, "formation_energy_with_spin_orbit_eV_per_atom": -0.383, "band_gap_with_spin_orbit_eV": 0.0, "states_at_fermi_level_with_spin_orbit_per_eV_per_atom": 0.65, "dimensions_of_bonding": 3, "is_polar": false, "nearest_neighbours_Å": {"Hf–Co": 2.74, "Hf–Ni": 2.74}, "neighbours": {"Hf": "4 Co at 2.74 Å, 4 Ni at 2.74 Å and 6 Hf at 3.16 Å", "Co": "8 Hf at 2.74 Å and 6 Ni at 3.16 Å", "Ni": "8 Hf at 2.74 Å and 6 Co at 3.16 Å"}, "lowest_mixture_of_other_formulas": [{"formula": "HfCo", "space_group": "Pm-3m", "share_of_atoms": 0.5, "formation_energy_eV_per_atom": -0.412, "structure_is_from": "the Materials Project"}, {"formula": "HfNi", "space_group": "Cmcm", "share_of_atoms": 0.5, "formation_energy_eV_per_atom": -0.5, "structure_is_from": "the Materials Project"}], "energy_above_that_mixture_meV_per_atom": 83}, "notes_on_the_results": {"notes": ["Another structure of this formula, one built by analogy with a form of Zr₂CoNi, in space group Amm2, lies 18 meV per atom below the crystal. That structure has a formation energy of −0.392 eV per atom and 15.8 Å³ per atom, and is listed with 4 atoms in its primitive cell. On its own mesh of k-points, that structure's gap is zero in r²SCAN."]}, "run_times": {"relaxation_and_ground_state": ["The learned potential PET-OMat, first guess at the structure, which DFT may not use (4 atoms): 5 s on 4 vCPUs (AMD EPYC).", "r²SCAN single point, 2 runs (4 atoms, spin-polarised): 27 s (8×8×8 k-mesh, light settings) and 37 s (5×5×5 k-mesh) on 4 vCPUs (Intel Xeon).", "r²SCAN relaxation (4 atoms, 9×9×9 k-mesh, spin-polarised, 4 steps): 15 s on 4 vCPUs (Intel Xeon).", "r²SCAN relaxation, 6 runs (spin-polarised): from 17 s (4 atoms, 16×16×16 k-mesh, 4 steps) to 2.4 min (16 atoms, 1,024 k-points, 4 steps) on 16 vCPUs (Intel Xeon), summing to 5.0 min.", "r²SCAN single point, 7 runs: from 7 s (4 atoms, 8×8×8 k-mesh, spin-polarised, light settings) to 87 s (16 atoms, 128 k-points, spin-polarised, light settings) on 4 vCPUs (Intel Xeon), summing to 5.4 min.", "r²SCAN single point, 2 runs (spin-polarised): 18 s (8 atoms, 864 k-points) and 2.9 min (16 atoms, 1,024 k-points) on 16 vCPUs (Intel Xeon).", "r²SCAN single point with band energies (4 atoms, 16×16×16 k-mesh, bands at 132 k-points, spin-polarised): 39 s on 4 vCPUs (Intel Xeon).", "r²SCAN single point with density of states (4 atoms, 13×13×13 k-mesh, spin-polarised): 40 s on 4 vCPUs (Intel Xeon).", "r²SCAN+SOC single point with density of states (4 atoms, 13×13×13 k-mesh): 58 s on 16 vCPUs (Intel Xeon).", "Together these used 3.0 vCPU-hours."]}}